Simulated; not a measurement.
{"formula": "YSc2Mg", "space_group": "P4/mmm", "property": "electric field gradients and quadrupole couplings", "method": {"name": "r²SCAN", "program": "dft", "known_error": "In our tests on 74 crystals, none a known magnet or with a U, 83 quadrupole couplings lay typically 10% from the measured ones, but small ones can be far off, and in four salts with nearly degenerate d orbitals Fe's Mössbauer splittings were mostly 1.6 to 3 times too large."}, "notes": ["The gradients are for atoms at rest. Vzz is the tensor's principal value of largest size. A coupling is the size of eQVzz/h, for the isotope's tabulated quadrupole moment Q (Stone, IAEA, INDC(NDS)-0833, 2021).", "The gradients are those of the magnetic state, whose order, uneven filling of the orbitals or slight distortion can give a site a gradient or an asymmetry that the structure's symmetry forbids. Where it makes a site's atoms differ, the largest is given. An NQR line leaves out the hyperfine field of that order, which would split it.", "The remaining notes are on the crystal's structure and ground state.", "r²SCAN can give a metal moments that are too large, or that the real one lacks, and can choose the wrong order."], "caution": "Some of these results are doubtful; see the notes after them.", "structure": {"cell": {"a": 3.503, "c": 8.594}, "sites": [["Y", "1a", 0, 0, 0], ["Sc", "2h", 0.5, 0.5, 0.2714], ["Mg", "1b", 0, 0, 0.5]], "relaxed_in": "r²SCAN", "starting_structure": "a calculated one from the Alexandria database"}, "values": {"sites": {"Y": {"Vzz_1e21_V_per_m2": -2.55, "asymmetry": 0.0}, "Sc": {"Vzz_1e21_V_per_m2": 1.08, "asymmetry": 0.0, "Vzz_axis": "along c", "isotope": "45Sc", "quadrupole_coupling_size_MHz": 5.75, "highest_NQR_line_MHz": 1.23}, "Mg": {"Vzz_1e21_V_per_m2": -0.28, "asymmetry": 0.0, "isotope": "25Mg", "quadrupole_coupling_size_MHz": 1.37, "highest_NQR_line_MHz": 0.411}}}, "ground_state": {"method": "r²SCAN", "program": "dft", "energy_above_hull_meV_per_atom": 68, "magnetic_order": "antiferromagnetic"}, "notes_on_the_results": {"notes": ["At Y and Mg, a coarser mesh of k-points may change the gradient by up to a quarter, or by 0.04 × 10²¹ V/m² where it is small."]}, "run_times": {"this_property": ["r²SCAN single point with electric field gradients, 2 runs (4 atoms, spin-polarised): 67 s (3,888 k-points) and 2.3 min (9,216 k-points) on 16 vCPUs (Intel Xeon)."]}}